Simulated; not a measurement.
{"step": "CH2C(OH)CHCO* → CH2C(O)CHCO* + H*", "face": "Rh(100)", "about": "Part of a network of reactions for the thermal atomic layer deposition of Rh on itself. The slab was cut from the crystal at rev-vdW-DF2's lattice (a = 3.811 Å), and is 7.6 Å thick, with its lowest 60% of atoms held. In rev-vdW-DF2 its surface energy is 14% above that of the lowest face that was tried, (111). In rev-vdW-DF2's tests of this slab with Cl, CO and an adatom, a finer k-mesh than the energies' moved an energy of adsorption by up to 0.01 eV (0.6%), a wider cell (where the site was the same) by 0.007 eV (0.4%), and more held layers by 0.02 eV (1.1%), where the percentages are of those energies' mean size.", "method": "Plane-wave PAW DFT in our DFT code. rev-vdW-DF2 made the structures and vibrations, from starts that learned potentials proposed, and r²SCAN+rVV10, optB88-vdW and RPBE are single points on those structures. optB88-vdW is close kin to rev-vdW-DF2, so their agreement shows little, and RPBE has no dispersion, so it binds large fragments too weakly. A star marks what is adsorbed. Each fragment is alone in its cell on a clean face, where a film that grows is crowded and rough. Energies are electronic, with no zero-point energy unless they say so. The slab is Rh80, with its lowest 48 atoms held, in a cell of 1.16 nm² by 25 Å, with a dipole correction. Its k-mesh is 2×2 shifted for structures and 3×3 for energies, which are extrapolated from a Gaussian smearing of 0.2 eV. Each energy had a search for lower electronic states. rev-vdW-DF2's also tested for a magnet, and the other methods have spin only where it found one. Wavenumbers are with the slab held still, so by the reduced mass the stretch of a bond to one of its atoms is too low, by up to about half where that atom is much the lighter. Reactants and products are each at their lowest found, and apart, from runs that aren't among those timed here. Free molecules and solids were relaxed in rev-vdW-DF2 too, in cells and meshes of their own, and each method has one cutoff for them and the slab. Atoms count as bonded within 1.22 times the sum of their covalent radii plus 0.1 Å, and hollows of different stacking aren't told apart.", "search": "The learned potential PET-MAD began 18 scans and 40 guesses with the bonds half made, and refined the lowest, which it also tried at 24 other places. Another learned potential climbed from 32 copies of the lowest tops. DFT tried 2 of the lowest paths, and a lower one may exist. Moves between sites and conformers are taken to be faster than the step. One calculator jumped between all these structures, which is the likely cause of any warning on its trajectory's energy.", "known_errors": ["Against 15 barriers of small molecules on Ru, Rh, Ir and NiAl, derived from measurements (three are those of functionals that match molecular beams, one of them RPBE), the mean absolute error was 0.41 eV (46% of the mean size) in rev-vdW-DF2, 0.50 (55%) in r²SCAN+rVV10, 0.35 (39%) in optB88-vdW and 0.16 (18%) in RPBE. On average rev-vdW-DF2 put the 7 from the gas 0.56 eV (77%) too low, the 5 splittings on the surface 0.29 eV (31%) too low and the 3 recombinations 0.28 eV (22%) too high. In rev-vdW-DF2, 29 differences between them of over 0.2 eV (0.87 on average) were 58% off, and 86% had the right sign. So rev-vdW-DF2 missed our pass mark (0.2 eV and 25%, with differences under 50% off and 85% right in sign). RPBE met it. Trends between faces are barely tested. No measured case had a halogen, a precursor or a large ligand, or was on Mo or a silicide.", "A random 162 steps were searched again on PET-MAD alone, about three times as hard and from another seed. In rev-vdW-DF2 its top was over 0.1 eV lower (about 14% of a typical barrier) in 24, and that much higher in 11. Only 10 of the lower ones were converged saddles that lead to the products, and those were at most 0.5 eV lower.", "As a test of the program alone, VASP made r²SCAN+rVV10 single points on the same structures for 1099 steps of smaller fragments without spin. Its barriers differed from our DFT code's by a mean 0.004 eV (0.6% of their mean size), and by at most 0.03."], "outcome": "The top is a saddle that was converged on DFT's forces, with a negative curvature along its mode. DFT relaxations from its two sides gave the structures before and after it. Those could stop at 0.05 eV/Å, so either may be a shelf and no true minimum.", "top_above_the_reactants_eV": {"rev-vdW-DF2": 0.46, "r²SCAN+rVV10": 0.5, "optB88-vdW": 0.48, "RPBE": 0.51, "range": "0.05 eV, 10% of their mean size (0.04 eV without RPBE)"}, "top_above_the_free_molecule_eV": {"rev-vdW-DF2": -3.02, "r²SCAN+rVV10": -3.55, "optB88-vdW": -2.88, "RPBE": -1.17, "range": "2.38 eV, 90% of their mean size (0.67 eV without RPBE)", "signs": "agree"}, "reaction_energy_eV": {"rev-vdW-DF2": -0.58, "r²SCAN+rVV10": -0.74, "optB88-vdW": -0.58, "RPBE": -0.43, "range": "0.31 eV, 53% of their mean size (0.16 eV without RPBE)", "signs": "agree"}, "rates": {"about": "By transition-state theory, at kT/h over the highest in free energy of the top and the two sides, with no tunnelling, diffusion or count of equivalent paths. Where two fragments meet, a constant is per site, and is to be multiplied by both coverages. The adsorbate's atoms vibrate harmonically on a rigid slab, with imaginary modes and those under 50 cm⁻¹ raised to that, which understates the entropy of what is loosely bound.", "°C": [200, 300, 400], "forward": {"rev-vdW-DF2_zero_point_change_to_the_top_eV": -0.17, "rev-vdW-DF2_prefactor_over_the_top_at_300_°C_per_s": "5.2e+12", "log10_rate_constant_per_s": {"rev-vdW-DF2": [9.6, 10.2, 10.6], "r²SCAN+rVV10": [9.2, 9.9, 10.3], "optB88-vdW": [9.4, 10.0, 10.5], "RPBE": [9.0, 9.7, 10.2], "range": [0.6, 0.5, 0.4], "range_without_RPBE": [0.4, 0.3, 0.3]}}, "backward": {"rev-vdW-DF2_zero_point_change_to_the_top_eV": -0.06, "rev-vdW-DF2_prefactor_over_the_top_at_300_°C_per_s": "1.1e+13", "log10_rate_constant_per_s": {"rev-vdW-DF2": [2.5, 4.4, 5.7], "r²SCAN+rVV10": [0.5, 2.7, 4.3], "optB88-vdW": [2.3, 4.2, 5.6], "RPBE": [3.5, 5.2, 6.4], "range": [3.0, 2.5, 2.1], "range_without_RPBE": [2.0, 1.7, 1.4]}}, "from_the_gas": {"about": "Of an ideal gas that is trapped at every collision, and then either leaves or takes this step, on 15 sites a nm².", "collisions_per_site_and_s_at_10_Pa": [8800.0, 8000.0, 7400.0], "log10_chance_per_collision": {"rev-vdW-DF2": [0.0, 0.0, 0.0], "r²SCAN+rVV10": [0.0, 0.0, 0.0], "optB88-vdW": [0.0, 0.0, 0.0], "RPBE": [0.0, 0.0, 0.0], "range": [0.0, 0.0, 0.0], "range_without_RPBE": [0.0, 0.0, 0.0]}}}, "in_rev-vdW-DF2": {"apart": {"CH2C(OH)CHCO*": "C to 1 Rh (×3); O to 1 Rh; C to 2 Rh; O to 2 Rh", "CH2C(O)CHCO*": "C to 1 Rh (×3); O to 2 Rh (×2); C to 2 Rh", "H*": "H to 2 Rh"}, "along_the_path": {"before": {"eV_against_the_top_on_the_structures_mesh": -0.45, "parting_O5–H6_Å": 0.99, "bonded": "C to 1 Rh (×3); O to 1 Rh; C to 2 Rh; O to 2 Rh"}, "top": {"eV_against_the_top_on_the_structures_mesh": 0.0, "parting_O5–H6_Å": 1.43, "bonded": "C to 1 Rh (×3); O to 1 Rh; H to 1 Rh; C to 2 Rh; O to 2 Rh"}, "after": {"eV_against_the_top_on_the_structures_mesh": -0.98, "parting_O5–H6_Å": 2.81, "bonded": "C to 1 Rh (×3); O to 2 Rh (×2); H to 2 Rh; C to 2 Rh"}}, "at_the_top": {"bonds_to_the_slab_Å": {"C1–Rh(s)": [2.15], "C4–Rh(s)": [2.42], "O5–Rh(s)": [2.2], "H6–Rh(s)": [1.7], "C7–Rh(s)": [2.14], "C9–Rh(s)": [2.0, 2.14], "O10–Rh(s)": [2.18, 2.21]}, "own_bonds_Å": {"C1–C4": 1.43, "C4–O5": 1.34, "C4–C7": 1.48, "C7–C9": 1.44, "C9–O10": 1.33}, "bader_charge_e": -0.73, "bader_charges_e": {"C1": -0.1, "C4": 0.59, "O5": -1.0, "C7": -0.08, "C9": 0.45, "O10": -0.99}, "work_function_eV": {"clean": 5.37, "with_it": 5.06}, "d_band_centre_of_the_bonded_atoms_when_clean_eV": -1.69, "largest_move_of_a_slab_atom_Å": 0.14, "wavenumbers_cm-1": "791i 120 148 226 245 289 334 366 391 414 480 556 583 591 714 772 776 868 897 957 1045 1090 1141 1248 1286 1344 1423 3013 3034 3102", "structure_Å": "C1 0.00 0.00 2.29; H2 -0.99 -0.32 2.64; H3 0.34 0.97 2.65; C4 0.99 -1.01 2.12; O5 2.28 -0.66 2.11; H6 2.93 -1.75 1.44; C7 0.64 -2.45 2.08; H8 -0.14 -2.79 2.77; C9 1.51 -3.39 1.43; O10 1.46 -4.71 1.62; Rh(s) 0.04 -0.01 0.14; Rh(s) 2.81 -0.01 0.08; Rh(s) 2.85 -2.76 0.08; Rh(s) 0.01 -2.70 0.06; Rh(s) 2.82 -5.43 0.07; Rh(s) 0.05 -5.42 0.06"}}, "notes": ["No barrier was sought between the gas and its adsorbed state."], "run_times": ["a search for a fragment's poses with the learned potential PET-MAD (90 atoms): 1,039 s on 16 vCPUs (AMD EPYC).", "a search for a step's saddles with the learned potential PET-MAD (90 atoms): 663 s on 16 vCPUs (AMD EPYC).", "rev-vdW-DF2 search for a saddle and its ends in our DFT code, with the learned potential PET-MAD choosing the steps (90 atoms): 809 s on 16 vCPUs (AMD EPYC).", "rev-vdW-DF2 relaxation of a slab in our DFT code (80 atoms): 67 s on 16 vCPUs (Intel Xeon).", "rev-vdW-DF2 single point on a slab in our DFT code, with a search for lower electronic states, 3 runs (80 to 90 atoms): 36 to 509 s each on 16 vCPUs (AMD EPYC, Intel Xeon).", "r²SCAN+rVV10 single point on a slab in our DFT code, with a search for lower electronic states, 2 runs (80 to 90 atoms): 157 to 290 s each on 16 vCPUs (AMD EPYC, Intel Xeon).", "optB88-vdW single point on a slab in our DFT code, with a search for lower electronic states, 2 runs (80 to 90 atoms): 129 to 139 s each on 16 vCPUs (Intel Xeon).", "RPBE single point on a slab in our DFT code, with a search for lower electronic states, 2 runs (80 to 90 atoms): 108 to 153 s each on 16 vCPUs (Intel Xeon).", "searches for saddles and their ends with a learned potential, and not DFT (90 atoms): 22 s on one shared H100.", "rev-vdW-DF2 force constants of an adsorbate by finite differences in our DFT code, 2 runs (90 atoms): 831 to 936 s each on 16 vCPUs (AMD EPYC)."]}